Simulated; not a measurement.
{"formula": "Sc3ZrAl2", "space_group": "P4/mmm", "property": "plasma frequency and Fermi velocity", "method": {"name": "r²SCAN", "program": "The DFT code and BoltzTraP2 26.3.1", "known_error": "In our tests on 28 metals, its plasma frequencies missed the measured ones by 13% in the median and were mostly too high, most of all in the magnets Fe and FeSn, at 1.7 and 2.6 times the measured."}, "notes": ["BoltzTraP2 interpolated the bands from 1020 irreducible k-points. The sums over the Fermi surface are at 300 K, without spin–orbit coupling. The plasma frequency is Drude's, unscreened. All electrons are taken to have one mean free path λ, which isn't calculated. Correlations that make electrons heavier are left out."], "structure": {"cell": {"a": 3.313, "c": 11.394}, "sites": [["Sc", "1a", 0, 0, 0], ["Sc", "2g", 0, 0, 0.3126], ["Zr", "1d", 0.5, 0.5, 0.5], ["Al", "2h", 0.5, 0.5, 0.1561]], "relaxed_in": "r²SCAN", "starting_structure": "a calculated one from the Alexandria database"}, "values": {"plasma_frequency_eV": 3.45, "rms_fermi_velocity_1e5_m_per_s": 3.86, "resistivity_times_mean_free_path_1e-16_ohm_m2": 16.9, "lowest_plasma_frequency_eV": 1.96, "highest_plasma_frequency_eV": 3.99, "resistivity_times_mean_free_path_along_best_axis_1e-16_ohm_m2": 13.0, "resistivity_times_mean_free_path_along_worst_axis_1e-16_ohm_m2": 43.6}, "ground_state": {"method": "r²SCAN", "program": "dft", "energy_above_hull_meV_per_atom": 64, "magnetic_order": "none"}, "notes_on_the_results": {"notes": ["The plasma frequency is 3.99 eV in the ab plane and 1.96 along c, with a root mean square of 3.45. On their own k-mesh, these sums have 0.64 states per eV and atom at the Fermi level.", "The resistivity times λ is 13.0 × 10⁻¹⁶ Ω m² in the ab plane and 43.6 along c, with a harmonic mean of 16.9."]}, "run_times": {"this_property": ["r²SCAN single point with band energies, 2 runs (6 atoms, 392 k-points): 10 s (bands at 72 k-points) and 14 s (bands at 164 k-points) on 4 vCPUs (AMD EPYC).", "r²SCAN single point with band energies, 5 runs (6 atoms, 392 k-points): from 6 s (bands at 408 k-points) to 14 s (bands at 1,020 k-points) on 16 vCPUs (AMD EPYC), summing to 45 s.", "BoltzTraP2, band interpolation and Boltzmann transport, 4 runs (6 atoms, 5 bands): from 4 s (72 irreducible k-points) to 10 s (1,020 irreducible k-points) on 4 vCPUs (AMD EPYC), summing to 24 s.", "Together these used 15 vCPU-minutes."]}}